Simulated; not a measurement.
{"formula": "CuSCN", "space_group": "P6_3mc", "property": "point defect", "of": {"defect": "interstitial H"}, "method": {"name": "DD-RSH-CAM supercell at one k-point, with the atoms held where r²SCAN left them after a search in PBEsol, and corrected for its size", "program": "VASP 6.6.1, with our DFT code for the band gap and the permittivities, and pydefect 0.10.1 for the correction", "known_error": "Hydrogen's levels were 0.13 eV from measured ones on average in eight semiconductors, though in wide gaps it came out deep where a shallow state is also seen."}, "notes": ["Charges from +1 to −1 were calculated, in a supercell of 56 atoms whose images lie 10.0 Å apart. There, at one mean-value k-point, away from Γ, VASP relaxed ten defect structures with PBEsol, and then, with r²SCAN, the best at each charge that the defect held. A relaxation stops, often at its first step in the second functional, once it is predicted to gain under 4 meV more in the first or 8 meV in the second, and that gain is counted. One that runs out of steps may have up to 50 meV left. The size correction (after Kumagai and Oba) uses a static permittivity of 4.8 to 6.4 by axis.", "Only its likeliest places were calculated, so a lower one may have been missed. Only the nearest neighbours are listed, so longer bonds may be left out.", "The remaining notes are on the crystal's structure and ground state.", "r²SCAN puts Cu's and Ag's filled d levels too high, so such a compound's gap is typically 0.6 to 1.1 eV too narrow, and can close."], "caution": "Some of these results are doubtful; see the notes after them.", "values": {"host_band_gap_eV": 4.5, "stable_charges": [1, 0, -1], "transition_levels": [{"charges": "+1/0", "above_valence_band_eV": 1.08, "below_conduction_band_eV": 3.42}, {"charges": "0/-1", "above_valence_band_eV": 2.08, "below_conduction_band_eV": 2.42}]}, "structure": {"cell": {"a": 3.789, "c": 10.915}, "sites": [["Cu", "2b", "1/3", "2/3", 0], ["C", "2b", "1/3", "2/3", 0.2793], ["N", "2b", "1/3", "2/3", 0.1726], ["S", "2b", "1/3", "2/3", 0.4315]], "relaxed_in": "r²SCAN", "starting_structure": "a calculated one from the Materials Project"}, "ground_state": {"method": "r²SCAN", "program": "our DFT code", "energy_above_hull_meV_per_atom": 286, "magnetic_order": "none"}, "notes_on_the_results": {"notes": ["VASP then ran DD-RSH-CAM on four of the defect's structures and on the perfect cell, with the atoms held. Those are the states that were stable in r²SCAN or might become so, and the hybrid hasn't tested any other charge. The valence-band top is the perfect cell's highest level, moved by r²SCAN's step from its k-point to the true top, and the gap of 4.5 eV is DD-RSH-CAM's by our DFT code. DD-RSH-CAM's share of exact exchange falls from 100% at short range to 22% at long range, which is the inverse of the crystal's electronic permittivity, and is half way between at 0.4 Å. In our tests DD-RSH-CAM gives Cu₂O its measured gap, but makes those of CuCl, CuBr and CuI 0.5 to 0.8 eV too wide.", "As the Fermi level rises through the gap, the defect's charge goes from +1 to 0, then −1. (+1/0) lies 1.08 eV above the valence-band top and 3.42 eV below the conduction-band bottom. (0/−1) lies 2.08 eV above the valence-band top and 2.42 eV below the conduction-band bottom.", "Counting from the valence-band top, the study from r²SCAN's energies, in HSE06's gap of 3.2 eV, has (+1/0) unsettled at 0.08 eV; (0/−1) at 1.17 eV. That puts (0/−1) 2.03 eV below HSE06's conduction-band bottom. That study's energy at a charge of 0 isn't plain r²SCAN's, whose self-interaction tends to spread a carrier. The trapped hole's energy is taken from its orbital, as calculated in the same structure without that carrier.", "At a charge of +1, it has 1 N at 1.04 Å. At a charge of 0, with one unpaired electron and 59% of the atoms' spin on one N, it has 1 C at 1.10 Å. At a charge of −1, it has 1 C at 1.10 Å.", "At a charge of 0, DD-RSH-CAM leaves a force of 2.5 eV/Å, net of any in the perfect cell, on an atom, so that state might gain up to some tenths of an eV by relaxing. With self-interaction taken out, the study in r²SCAN traps a hole 1.17 eV from the valence-band top, at a charge of 0. Methods can differ by half an eV or more on such a carrier, even on one structure."]}, "run_times": {"this_property": ["Our DFT code, r²SCAN DFPT permittivity and Born charges with their ground state (8 atoms, 147 k-points, further k-points of its own for the field's response): 54 s on 4 vCPUs (Intel Xeon Platinum 8488C).", "Our DFT code, RPA@r²SCAN dielectric matrix at one q-point with its ground state (8 atoms, 4 k-points, 1,218 empty bands, 150 eV screening cutoff): 10 s on 16 vCPUs (Intel Xeon).", "Our DFT code, DD-RSH-CAM single point (8 atoms, 108 k-points): 21 s on 16 vCPUs (Intel Xeon).", "Our DFT code, DD-RSH-CAM's screened stand-in single point with band energies (8 atoms, 108 k-points, bands at 2 k-points): 49 s on 16 vCPUs (AMD EPYC).", "Our DFT code, r²SCAN single point (8 atoms, 108 k-points): 6 s on 4 vCPUs (Intel Xeon 6975P-C).", "Our DFT code, HSE06 single point with band energies (8 atoms, 108 k-points, bands at 2 k-points): 28 s on 16 vCPUs (AMD EPYC).", "Our DFT code, r²SCAN single point with band energies (8 atoms, 192 k-points, bands at 4 k-points): 6 s on 4 vCPUs (Intel Xeon 6975P-C).", "Our DFT code, r²SCAN DFPT Γ-point phonons, permittivity and Born charges with their ground state (8 atoms, 147 k-points, further k-points of its own for the field's response): 1.9 min on 4 vCPUs (Intel Xeon Platinum 8259CL).", "pydefect, finite-size charge corrections, 18 runs: 1 to 6 s each on 4 vCPUs, summing to 53 s.", "Its runs, timed or not, include those on the perfect crystal, and the semilocal search for the defect's structures."]}}